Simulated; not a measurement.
{"film": "amorphous In–Ga–Zn oxide (In:Ga:Zn = 3:1:2)", "defect": "two H in an oxygen vacancy", "method": "Plane-wave PAW DFT in VASP 6.6.1, with the potentials In_d, Ga_d_GW, Zn, O and H, at 450 eV, in a periodic amorphous cell of about 72 metal atoms, made self-consistent at the one k-point (¼, ¼, ¼). Each run begins with a rough one in PBEsol, which in a charged cell gives a BRMIX warning, as it starts from neutral atoms. Every run is a single point at a structure that r²SCAN relaxed in our DFT code, in a cell that a learned potential had quenched. A defect's structure is a minimum from a search about one site. It needn't be the lowest there, nor its charge the stable one. The cell has one defect for about 100 O, and a uniform background cancels any charge. Its O are matched to the perfect film's by the least movement, which also names any vacant site, and a distance from the defect is from the nearest of that site and its H. r²SCAN and LAK are meta-GGAs, and HSE06 is a screened hybrid. A quadrupole coupling, as NMR sees it, is C_Q = eQV_zz/h, where V_zz is the largest principal value in size of the electric field gradient at the nucleus, with the atoms at rest and no spin. η is that tensor's asymmetry, from 0 to 1, and near 1 the sign of C_Q means little. Q is 2.85783 for ²H, −25.58 for ¹⁷O, 772 for ¹¹⁵In, 107 for ⁷¹Ga and 122 for ⁶⁷Zn, in mb (Pyykkö, Mol. Phys. 116, 1328, 2018), the last good to 8%. The cores are frozen, so their polarisation is left out. The atoms described are any H, any hydroxyl's O, the nearest metal to any H on metal and, where electrons are trapped, the nearby metal or pair of metals whose spheres gain most s electrons in r²SCAN. Beside an H, those must also match the metals that hold the electrons in our DFT code. If that leaves no O or no metal, the most changed one is added, which is that within 4 Å whose 1s level the defect moves most, up or down. In, Ga and Zn count as bonded to O within 2.65, 2.35 and 2.5 Å, and to H within 2.45, 2.2 and 2.25, and H to O within 1.3.", "film's_making": "The film is modelled by 7 cubic, periodic and stoichiometric cells of 168 atoms, with no surface and no hydrogen of their own. A learned potential cooled each from a melt, at 10 K/ps from 1,900 to 700 K, at no pressure. 1 more of this film's cells was dropped for beginning to crystallise. r²SCAN relaxed the cells to zero pressure, though a cube keeps a shear stress of about 1 GPa, and aged them: it put a vacancy (neutral, and +2) or a proton at each O, or a hydride beside each metal atom, relaxed, undid that and relaxed again, and kept any form that was over 0.04 eV lower with no O–O or metal–metal bond. A wider search can still find lower ones. A sputtered or ALD film isn't made so, and its structure may differ.", "known_errors": "Against PySCF's r²SCAN with all electrons in 11 small molecules, the gradients at In, Ga and Zn were on average 10 to 12% too small with the usual potentials, and 2 to 4% with semicore ones, which free the next s and p shells. With either they were about 4% too small at O, and 3% too large at H. In four cells of amorphous InGaZnO₄, semicore potentials raised In's by 10%, Ga's by 9% and Zn's by 4%. No value here is corrected for that. In five defects' cells with the usual potentials, a cutoff of 600 eV or four k-points moved an element's in r²SCAN by under 1% on average. No larger cell was tried, and no second code has repeated a film.", "lab_check": "Against seven measured couplings of Zn, Ga and O in crystalline oxides and hydroxides, r²SCAN's median miss was 20%, which misses our bar of 15%, LAK's 20% and HSE06's 18%. r²SCAN's were 20 to 26% too small at three Ga, 43% at the one Zn, and up to 17% too large at three O. With semicore potentials, which we tried afterwards, its median miss was 18%. We found none at In or H, or in a film.", "series": "Quadrupole couplings: pairs of H in oxygen vacancies in amorphous In–Ga–Zn oxide (In:Ga:Zn = 3:1:2)", "cell": {"name": "cell 2, site 145", "atoms_with_no_defect": "In36 Ga12 Zn24 O96", "side_Å": 12.87, "film's_density_g/cm³": 6.19}, "charge": "+2", "hydrogen_is": "one H on metal and a hydroxyl", "metals_about_the_vacant_site_in_the_perfect_film": "In2Ga", "atoms_within_4_Å_of_the_defect_or_described_below,_by_their_numbers_in_this_cell,_xyz_in_Å": "the vacant site: 0.20 0.52 -0.44; H 167: 0.00 0.00 0.00; H 168: -0.99 0.04 -2.97; O 93: -0.36 0.26 -3.70; O 146: -1.92 -1.10 -2.23; In 9: -0.29 -1.43 -0.98; O 133: 0.60 2.36 0.59; In 2: 1.49 0.70 1.60; Ga 46: -0.21 2.83 -1.07; Ga 43: -0.36 2.16 -4.05; In 31: -1.99 -1.79 -4.31; O 101: -1.33 2.54 -2.53; Zn 68: 1.55 -0.08 -3.71; O 141: 3.15 0.35 0.08; O 99: -0.36 1.19 2.78; O 158: -0.51 -3.00 0.36; O 127: 1.68 -1.29 2.23; O 145: -3.39 -0.31 -4.87; O 149: 1.60 2.94 -1.84; O 81: 1.44 -1.78 -2.15; O 73: -1.86 2.85 0.04; Ga 45: -1.02 2.59 1.66; Zn 54: -4.23 0.72 -3.60; Zn 52: -3.66 -1.54 -1.61; Zn 55: -2.21 0.54 -6.11; O 163: -1.23 2.15 -5.65; O 95: -0.62 -3.24 -3.93; Zn 57: 3.26 1.90 -1.24; O 119: 1.47 1.96 -4.60; O 125: -1.19 -1.26 -6.27; Zn 51: -1.36 -0.40 3.34; In 13: 3.37 -1.06 -1.60; O 134: 3.11 0.64 -2.78; O 123: 1.76 -1.53 -5.01; In 8: 0.37 -3.07 2.31", "nuclei": [{"nucleus": "²H of atom 167", "is": "an H on metal", "neighbours_(and_how_many_O_each_metal_has)": "In at 1.76 Å (3 O), In at 2.29 Å (5 O); nearest O at 2.50 and 3.04 Å", "C_Q_MHz": {"r²SCAN": 0.062, "LAK": 0.065, "HSE06": 0.062}, "η": {"r²SCAN": 0.1, "LAK": 0.1, "HSE06": 0.11}}, {"nucleus": "²H of atom 168", "is": "a hydroxyl's H", "neighbours_(and_how_many_O_each_metal_has)": "nearest O at 0.988 and 1.65 Å; its O has Ga at 1.92 Å (5 O), Zn at 1.94 Å (5 O)", "C_Q_MHz": {"r²SCAN": 0.214, "LAK": 0.211, "HSE06": 0.215}, "η": {"r²SCAN": 0.02, "LAK": 0.02, "HSE06": 0.03}}, {"nucleus": "¹⁷O of atom 93", "is": "a hydroxyl's O", "neighbours_(and_how_many_O_each_metal_has)": "Ga at 1.92 Å (5 O), Zn at 1.94 Å (5 O); H at 0.988 Å", "from_the_defect_Å": 0.99, "in_the_perfect_film": "Ga at 1.84 Å (4 O), Zn at 1.94 Å (5 O), In at 2.33 Å (5 O), In at 2.36 Å (6 O)", "moved_from_there_Å": 0.39, "in_the_perfect_film_in_r²SCAN": {"C_Q_MHz": 3.27, "η": 0.64}, "C_Q_MHz": {"r²SCAN": -4.93, "LAK": -5.11, "HSE06": -5.02}, "η": {"r²SCAN": 0.37, "LAK": 0.32, "HSE06": 0.4}}, {"nucleus": "¹¹⁵In of atom 9", "is": "the nearest metal to an H on metal", "neighbours": "O at 2.07, 2.08 and 2.12 Å; H at 1.76 Å; nearest metal Ga at 3.28 Å", "from_the_defect_Å": 1.76, "in_the_perfect_film": "O at 2.04, 2.13, 2.17, 2.19 and 2.33 Å; nearest metal Zn at 3.21 Å", "moved_from_there_Å": 0.61, "in_the_perfect_film_in_r²SCAN": {"C_Q_MHz": -110, "η": 0.94}, "C_Q_MHz": {"r²SCAN": -159, "LAK": -154, "HSE06": -163}, "η": {"r²SCAN": 0.87, "LAK": 0.87, "HSE06": 0.89}}], "other_atoms_within_4_Å": {"columns": "the atom (and its neighbours), its distance from the defect in Å, C_Q in MHz in the perfect film in r²SCAN, the same here in r²SCAN, LAK and HSE06, and η here in r²SCAN", "rows": ["O 146 (In2Zn, was In2Zn2) 1.65 -3.25 4.12 3.78 4.33 0.96", "O 133 (InGa2, was InGa3) 2.14 1.69 3.55 3.34 3.68 0.88", "In 2 (5 O and 1 H, was 6 O) 2.29 -143 -218 -218 -232 0.62", "Ga 46 (5 O) 2.43 12.5 19.2 19.4 20.0 0.84", "Ga 43 (5 O, was 4 O) 2.45 21.4 -18.3 -18.5 -18.9 0.59", "In 31 (5 O, was 6 O) 2.48 -232 -257 -257 -272 0.91", "O 101 (Ga2Zn) 2.55 5.50 5.14 4.82 5.32 0.43", "Zn 68 (5 O) 2.65 25.9 25.0 25.5 25.6 0.46", "O 141 (In3Zn) 3.01 -2.75 -2.59 -2.41 -2.79 0.27", "O 99 (In2GaZn) 3.04 2.11 -1.88 -1.79 -1.98 0.82", "O 158 (In2Ga) 3.06 6.77 5.63 5.25 5.85 0.47", "O 127 (In3) 3.08 5.97 6.03 5.56 6.37 0.48", "O 145 (InZn2) 3.09 -1.71 3.02 2.77 3.17 0.55", "O 149 (InGa2Zn) 3.12 -3.20 -2.77 -2.63 -2.87 0.76", "O 81 (In3Zn) 3.13 4.10 3.58 3.30 3.81 0.50", "O 73 (Ga2Zn2) 3.14 -3.34 -3.07 -2.91 -3.18 0.59", "Ga 45 (5 O) 3.18 -17.0 -19.2 -19.4 -20.0 0.80", "Zn 54 (4 O) 3.38 -29.8 38.4 38.8 -39.8 0.96", "Zn 52 (4 O) 3.39 -30.4 -26.9 -27.1 -27.9 0.90", "Zn 55 (4 O) 3.41 27.4 27.1 27.6 27.7 0.64", "O 163 (InGaZn) 3.42 3.96 3.44 -3.21 3.64 0.96", "O 95 (In3) 3.44 4.41 4.84 4.42 5.13 0.27", "Zn 57 (5 O) 3.46 22.2 21.9 22.3 22.2 0.83", "O 119 (InGa2Zn) 3.51 -2.98 -2.31 -2.26 -2.37 0.45", "O 125 (In2Zn2) 3.56 3.14 3.05 2.90 -3.16 0.94", "Zn 51 (4 O) 3.63 25.3 24.5 24.9 25.0 0.38", "In 13 (5 O) 3.74 -321 -365 -360 -390 0.31", "O 134 (InZn3) 3.74 3.26 2.93 2.79 2.99 0.36", "O 123 (In3Zn) 3.76 -1.85 -1.43 -1.44 -1.45 0.62", "In 8 (5 O) 3.86 122 151 147 159 0.77"]}, "run_times": ["r²SCAN ground state, with core levels and field gradients, in VASP, 2 runs (168 to 169 atoms): 549 to 734 s each on 16 vCPUs (AMD EPYC).", "LAK ground state, with core levels and field gradients, in VASP (169 atoms): 1,098 s on 16 vCPUs (Intel Xeon).", "HSE06 ground state, with core levels and field gradients, in VASP (169 atoms): 4,452 s on 16 vCPUs (AMD EPYC)."]}